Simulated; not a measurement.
{"formula": "Na4TeO5", "space_group": "P-1", "property": "band gap", "method": {"name": "HSE06, without phonons or spin–orbit coupling, but for the values that name the coupling", "program": "dft"}, "notes": ["HSE06's band edges were sought on its k-mesh, at points where the ground state's bands lie at or near their edges, and where its own levels pointed to a narrower gap. So a place that symmetry doesn't fix is usually taken from those bands, and is only rough.", "The change that spin–orbit coupling makes to the gap is from HSE06 made self-consistent with it.", "Coordinates of k are in the reciprocal axes of the conventional cell."], "structure": {"cell": {"a": 5.673, "b": 5.7, "c": 8.502, "alpha": 101.64, "beta": 108.89, "gamma": 102.53}, "sites": [["Na", "1a", 0, 0, 0], ["Na", "1g", 0, 0.5, 0.5], ["Na", "2i", 0.1878, 0.4825, 0.9009], ["Na", "2i", 0.1969, 0.0031, 0.4009], ["Na", "2i", 0.3833, 0.5038, 0.3035], ["Te", "2i", 0.4011, 0.9944, 0.7967], ["O", "2i", 0.0659, 0.7771, 0.7603], ["O", "2i", 0.2428, 0.2099, 0.6861], ["O", "2i", 0.2579, 0.7862, 0.1541], ["O", "2i", 0.4096, 0.7752, 0.5979], ["O", "2i", 0.4239, 0.1933, 0.0378]], "relaxed_in": "r²SCAN", "starting_structure": "a measured one from the Crystallography Open Database"}, "values": {"band_gap_eV": 4.02, "gap_type": "indirect", "valence_top_at": "near k = (0.35, −0.57, 0.19)", "conduction_bottom_at": "Γ", "least_direct_gap_eV": 4.17, "least_direct_gap_at": "Γ", "band_gap_with_spin_orbit_eV": 4.03, "least_direct_gap_with_spin_orbit_eV": 4.17}, "ground_state": {"method": "r²SCAN", "program": "dft", "energy_above_hull_meV_per_atom": 0, "band_gap_eV": 2.9, "band_gap_with_spin_orbit_eV": 2.9, "magnetic_order": "none"}, "notes_on_the_results": {"on_the_method": {"known_error": "In our tests on crystals other than halides to which it gave 4 to 6 eV, HSE06 missed 14 measured band gaps by 0.4 eV on average, nearly always too narrow, and 28 edges of absorption by as much, either way."}}, "run_times": {"this_property": ["HSE06 single point with band energies, 2 runs (20 atoms): 21 s (18 k-points, bands at 1 k-point) and 33 s (48 k-points, bands at 5 k-points) on 16 vCPUs (AMD EPYC).", "HSE06+SOC single point with band energies (20 atoms, 18 k-points, bands at 1 k-point): 2.0 min on 16 vCPUs (AMD EPYC).", "Together these used 46 vCPU-minutes."]}}